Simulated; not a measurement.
{"formula": "NiCuZnAl", "space_group": "P4mm", "property": "Bader charges", "method": {"name": "r²SCAN, with Bader's analysis of the density", "program": "our DFT code", "known_error": "In our tests on over 100 crystals, our DFT code's and VASP's mean charges of an element differed by 0.01 e in the median, and by about 0.3 e at most, in perchlorates, where our DFT code's match a calculation with all the electrons."}, "notes": ["A Bader charge is not an oxidation state: in a salt it's usually smaller, and in an alloy it also counts how the atoms share the space.", "Our own script averages the atoms' charges, and gives any maximum of the density on a bond between two like atoms of a non-metal or metalloid to those atoms.", "Electrons between the atoms, as in an electride, count as an atom's unless the density has a maximum there."], "values": {"mean_charges_e": {"Ni": -1.21, "Cu": -0.74, "Zn": 0.17, "Al": 1.78}, "mean_basin_volumes_Å3": {"Ni": 15.5, "Cu": 14.8, "Zn": 11.9, "Al": 6.4}}, "structure": {"cell": {"a": 2.892, "c": 5.811}, "sites": [["Ni", "1a", 0, 0, 0], ["Cu", "1a", 0, 0, 0.4912], ["Zn", "1b", 0.5, 0.5, 0.7489], ["Al", "1b", 0.5, 0.5, 0.2284]], "relaxed_in": "r²SCAN", "starting_structure": "a calculated one from the Alexandria database"}, "ground_state": {"method": "r²SCAN", "program": "our DFT code", "energy_above_hull_meV_per_atom": 59, "magnetic_order": "none"}, "run_times": {"this_property": ["Our DFT code, r²SCAN single point with Bader charges (4 atoms, 4,096 k-points): 31 s on 4 vCPUs (AMD EPYC)."]}}